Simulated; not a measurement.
{"formula": "CeYbSe3", "space_group": "Cmcm", "property": "dielectric response", "method": {"name": "PBEsol+U (U = 4 eV on Ce and 5.4 eV on Yb) perturbation theory, at 0 K", "program": "dft", "known_error": "In our tests of PBEsol on magnetic insulators, nearly all with a U, the electronic permittivity was typically 17% above the measured one (17 crystals, whose mean errors ran from 5 to 40%), and the static one typically 15% off, mostly too high, and at worst by about 43% (19, many measured at room temperature)."}, "notes": ["HSE06, or a U, can also open a gap in a crystal that is really a metal, and an insulator's response then doesn't apply to it.", "The values leave out spin–orbit coupling.", "The remaining notes are on the crystal's structure and ground state.", "r²SCAN leaves the 4f electron of trivalent Ce at the Fermi level, which can make an insulator a metal. A partly filled 4f shell has several states in r²SCAN, and a calculation can end in one that is up to 0.1 eV per atom above the lowest. r²SCAN binds trivalent Yb too weakly, by about 0.6 eV for each Yb atom beyond its usual error, and divalent YbCl₂ by 0.4, in our tests against measurement. It also puts Yb's filled 4f levels too high, which narrows the gap of a compound of divalent Yb or closes it.", "r²SCAN+rVV10 can give a metal moments that are too large, or that the real one lacks, and can choose the wrong order."], "caution": "The crystal's structure or ground state is in some doubt; see the notes after the results.", "values": {"static_permittivity": null, "electronic_permittivity": null, "ionic_permittivity": null, "refractive_index": null, "principal_refractive_indices": null, "birefringence": null, "reflectance_below_the_gap": null, "electronic_polarisability_Å3_per_formula_unit": null, "static_permittivity_tensor": null, "electronic_permittivity_tensor": null, "born_charges_e": null, "infrared_active_frequencies_cm-1": null, "permittivity_that_each_adds": null, "other_optical_frequencies_cm-1": null, "highest_polar_longitudinal_frequency_cm-1": null}, "structure": {"cell": {"a": 4.026, "b": 13.192, "c": 9.843}, "sites": [["Ce", "4c", 0, 0.2508, 0.25], ["Yb", "4a", 0, 0, 0], ["Se", "4c", 0, 0.9083, 0.25], ["Se", "8f", 0, 0.3548, 0.5666]], "relaxed_in": "r²SCAN+rVV10", "starting_structure": "a measured one from the Crystallography Open Database"}, "ground_state": {"method": "r²SCAN+rVV10", "program": "dft", "energy_above_hull_meV_per_atom": 11, "magnetic_order": "antiferromagnetic"}, "notes_on_the_results": {"notes": ["No permittivity is given. In r²SCAN+rVV10 the gap is under 0.3 eV, so the crystal was relaxed again in PBEsol+U, with a U of 4 eV on Ce and 5.4 eV on Yb. These results are for that crystal, and the structure that is given is the one from which it began. The new cell is 0.4% smaller. In PBEsol+U the crystal has no gap, so it screens a steady field completely.", "The crystal has no gap in r²SCAN+rVV10, and a separate run found one of 0.78 eV in HSE06. The moments change markedly in HSE06: one on Ce is 0.98 μB and has turned over, against 0.74 μB in r²SCAN+rVV10.", "The remaining notes are on the crystal's structure and ground state.", "One compound that might be among its lowest competing phases, Ce₄Yb₁₁Se₂₂ (from the Materials Project, space group C2/m, with 37 atoms in its primitive cell), went uncalculated, so the energy above the hull may be too low.", "In its magnetic order, a distortion strains the crystal by up to 0.2% and shifts atoms by up to 0.02 Å, which is averaged out in the structure that is given.", "With an open 4f shell on Yb, the crystal may really have a gap: in our tests r²SCAN left none in NaYbS₂, to which HSE06 gave 2.2 eV.", "A further run with spin–orbit coupling ended with markedly other moments than the ground state's, which may or may not be the coupling's doing."]}, "run_times": {"this_property": ["PBEsol+U single point, with its SCF unconverged, 2 runs (20 atoms, 20 k-points, spin-polarised): 4.9 to 23 min each on 4 vCPUs (Intel Xeon).", "PBEsol+U single point, 4 runs (20 atoms, spin-polarised): from 2.5 min (12 k-points, light settings) to 25 min (20 k-points) on 16 vCPUs (Intel Xeon), summing to 39 min.", "PBEsol+U single point, 2 runs (20 atoms, 12 k-points, spin-polarised, light settings): 2.5 to 5.2 min each on 4 vCPUs (Intel Xeon).", "PBEsol+U search for the lowest filling of the orbitals (20 atoms, 6 k-points, spin-polarised, light settings): 9.3 min on 16 vCPUs (Intel Xeon).", "PBEsol+U search for the lowest filling of the orbitals (20 atoms, 6 k-points, spin-polarised, light settings): 7.8 min on 4 vCPUs (Intel Xeon).", "PBEsol+U relaxation, 2 runs (20 atoms, 90 k-points, spin-polarised): 20 min (4 steps) and 25 min (7 steps) on 16 vCPUs (Intel Xeon).", "PBEsol+U relaxation (20 atoms, 180 k-points, spin-polarised, 2 steps): 27 min on 32 vCPUs (Intel Xeon).", "PBEsol+U relaxation, with its SCF unconverged (20 atoms, 180 k-points, spin-polarised): 25 min on 16 vCPUs (Intel Xeon).", "PBEsol+U single point with band energies, with its SCF unconverged, 2 runs (20 atoms, 180 k-points, bands at 150 k-points, spin-polarised): 29 to 42 min each on 16 vCPUs (Intel Xeon).", "PBEsol+U single point with band energies (20 atoms, 180 k-points, bands at 150 k-points, spin-polarised): 30 min on 32 vCPUs (Intel Xeon).", "Together these used 84 vCPU-hours."]}}